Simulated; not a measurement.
{"formula": "Cu3AsSe4", "space_group": "I-42m", "property": "Bader charges", "method": {"name": "r²SCAN, with Bader's analysis of the density", "program": "our DFT code", "known_error": "In our tests on over 100 crystals, our DFT code's and VASP's mean charges of an element differed by 0.01 e in the median, and by about 0.3 e at most, in perchlorates, where our DFT code's match a calculation with all the electrons."}, "notes": ["A Bader charge is not an oxidation state: in a salt it's usually smaller, and in an alloy it also counts how the atoms share the space.", "Our own script averages the atoms' charges, and gives any maximum of the density on a bond between two like atoms of a non-metal or metalloid to those atoms.", "Electrons between the atoms, as in an electride, count as an atom's unless the density has a maximum there.", "The remaining notes are on the crystal's structure and ground state.", "r²SCAN puts Cu's and Ag's filled d levels too high, so such a compound's gap is typically 0.6 to 1.1 eV too narrow, and can close."], "caution": "The crystal's structure or ground state is in some doubt; see the notes after the results.", "values": {"mean_charges_e": {"Cu": 0.44, "As": 0.56, "Se": -0.47}, "mean_basin_volumes_Å3": {"Cu": 14.9, "As": 19.9, "Se": 26.7}}, "structure": {"cell": {"a": 5.567, "c": 11.045}, "sites": [["Cu", "2a", 0, 0, 0], ["Cu", "4d", 0, 0.5, 0.25], ["As", "2b", 0, 0, 0.5], ["Se", "8i", 0.2463, 0.2463, 0.1289]], "relaxed_in": "r²SCAN", "starting_structure": "a calculated one from the Materials Project"}, "ground_state": {"method": "r²SCAN", "program": "our DFT code", "energy_above_hull_meV_per_atom": 0, "magnetic_order": "none"}, "notes_on_the_results": {"notes": ["The remaining notes are on the crystal's structure and ground state.", "Learned potentials relaxed some other structures of this formula and put them higher, and DFT didn't calculate them, so one may still be lower."]}, "run_times": {"this_property": ["Our DFT code, r²SCAN single point with Bader charges (8 atoms, 600 k-points): 23 s on 4 vCPUs (AMD EPYC)."]}}